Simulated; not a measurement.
{"formula": "Sr2EuRuO6", "space_group": "P2_1/c", "property": "band gap", "method": {"name": "HSE06, without phonons or spin–orbit coupling", "program": "dft", "known_error": "In our one test on a magnet of a 4d or 5d metal HSE06's gap was about 2 eV wider than the measured one, and in 44 magnetic insulators of 3d metals it missed by 0.7 eV on average."}, "notes": ["HSE06 with spin–orbit coupling isn't set up here for magnets.", "Spin–orbit coupling, which is left out, splits a partly filled f shell, and may change this gap markedly.", "Coordinates of k are in the reciprocal axes of the conventional cell.", "The remaining notes are on the crystal's structure and ground state.", "r²SCAN puts Eu's filled 4f levels too high, which narrows the gap of a compound of divalent Eu or closes it, and its volume can be 5% too small. It also binds trivalent Eu too weakly, by about 0.6 eV for each Eu atom beyond its usual error, in our test against measurement.", "r²SCAN can choose the wrong magnetic order, or give one to a crystal that really has none."], "caution": "Some of these results are doubtful; see the notes after them.", "values": {"band_gap_eV": 2.42, "gap_type": "indirect", "valence_top_at": "zone-boundary point k = (0.5, 0.5, 0)", "conduction_bottom_at": "zone-boundary point k = (0, 0, 0.5)", "least_direct_gap_eV": 2.52, "least_direct_gap_at": "zone-boundary point k = (0, 0, 0.5)", "band_gap_with_spin_orbit_eV": null}, "structure": {"cell": {"a": 5.786, "b": 5.887, "c": 9.987, "beta": 124.62}, "sites": [["Sr", "4e", 0.2614, 0.0408, 0.7508], ["Eu", "2a", 0, 0, 0], ["Ru", "2d", 0.5, 0, 0.5], ["O", "4e", 0.191, 0.0223, 0.2695], ["O", "4e", 0.272, 0.6929, 0.0412], ["O", "4e", 0.3543, 0.2301, 0.0444]], "relaxed_in": "r²SCAN", "starting_structure": "a calculated one from the Open Quantum Materials Database"}, "ground_state": {"method": "r²SCAN", "program": "dft", "energy_above_hull_meV_per_atom": 0, "band_gap_eV": 0.45, "magnetic_order": "antiferromagnetic"}, "notes_on_the_results": {"notes": ["HSE06 can hold up moments and open a false gap in a compound of a 4d or 5d metal that is really a metal, as many ruthenates and molybdates are.", "The remaining notes are on the crystal's structure and ground state.", "Its Eu has a moment of about 6 μB, which marks it as trivalent, or nearly so. The real trivalent ion has no moment in its ground state, since its orbital moment, which is left out here, cancels its spin. r²SCAN also puts its one empty majority-spin 4f level at or just above the Fermi level, which closes any real gap or makes it far too narrow.", "The ground state leaves out spin–orbit coupling, which is strong on Ru, and can change or remove the moments, and with them the order and any gap."]}, "run_times": {"this_property": ["HSE06 single point with band energies (20 atoms, 30 k-points, bands at 6 k-points, spin-polarised): 69 s on 16 vCPUs (AMD EPYC)."]}}